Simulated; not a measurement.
{"formula": "C4H5IN4O2", "space_group": "P-1", "property": "band gap", "method": {"name": "HSE06, without phonons or spin–orbit coupling, but for the values that name the coupling", "program": "dft", "known_error": ""}, "notes": ["HSE06's band edges were sought on its k-mesh, at points where the ground state's bands lie at or near their edges, and where its own levels pointed to a narrower gap. So a place that symmetry doesn't fix is usually taken from those bands, and is only rough.", "The change that spin–orbit coupling makes to the gap is from HSE06 made self-consistent with it.", "Coordinates of k are in the reciprocal axes of the conventional cell."], "values": {"band_gap_eV": 3.41, "gap_type": "indirect", "valence_top_at": "near k = (0.15, 0.46, −0.08)", "conduction_bottom_at": "zone-boundary point k = (0, 0, 0.5)", "least_direct_gap_eV": 3.51, "least_direct_gap_at": "near k = (0.2, 0.36, −0.15)", "band_gap_with_spin_orbit_eV": 3.24, "least_direct_gap_with_spin_orbit_eV": 3.38}, "structure": {"cell": {"a": 6.712, "b": 7.171, "c": 8.479, "alpha": 76.99, "beta": 67.36, "gamma": 82.27}, "sites": [["C", "2i", 0.0425, 0.2854, 0.4292], ["C", "2i", 0.2342, 0.2159, 0.4842], ["C", "2i", 0.336, 0.8953, 0.8974], ["C", "2i", 0.4353, 0.7566, 0.7963], ["H", "2i", -0.0083, 0.1704, 0.3907], ["H", "2i", 0.0921, 0.6711, 0.461], ["H", "2i", 0.0826, 0.4064, 0.3202], ["H", "2i", 0.1938, 0.0964, 0.5941], ["H", "2i", 0.2939, 0.3286, 0.5191], ["O", "2i", 0.0934, 0.7193, 0.1331], ["O", "2i", 0.1058, 0.0224, 0.1283], ["N", "2i", 0.1672, 0.8776, 0.0637], ["N", "2i", 0.4126, 0.145, 0.3426], ["N", "2i", 0.4195, 0.9599, 0.3291], ["N", "2i", 0.4272, 0.0643, 0.8163], ["I", "2i", 0.3871, 0.4718, 0.8218]], "relaxed_in": "r²SCAN+rVV10", "starting_structure": "a measured one from the Crystallography Open Database"}, "ground_state": {"method": "r²SCAN+rVV10", "program": "dft", "energy_above_hull_meV_per_atom": 515, "band_gap_eV": 2.58, "band_gap_with_spin_orbit_eV": 2.41, "magnetic_order": "none"}, "notes_on_the_results": {"notes": ["The remaining notes are on the crystal's structure and ground state.", "Its volume ends 5% smaller than in the measured structure from which it began. The calculation leaves out thermal and zero-point expansion."]}, "run_times": {"this_property": ["HSE06 single point with band energies (32 atoms, 36 k-points, bands at 8 k-points): 37 s on 32 vCPUs (Intel Xeon).", "HSE06 single point with band energies (32 atoms, 12 k-points, bands at 3 k-points): 18 s on 16 vCPUs (Intel Xeon).", "HSE06+SOC single point with band energies (32 atoms, 12 k-points, bands at 3 k-points): 3.1 min on 16 vCPUs (Intel Xeon).", "Together these used 75 vCPU-minutes."]}}